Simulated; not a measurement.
{"formula": "NaLi2VF6", "space_group": "R3", "property": "relaxed structure and formation energy", "method": {"name": "r²SCAN+U (U = 1 eV on V)", "program": "dft", "known_error": "On oxides and halides with a U in our tests, it missed measured formation enthalpies by 0.03 eV per atom and volumes by 1% on average. Its competing phases and elements may have used any of our builds. Put on one zero, their energies agreed within 0.13 meV per atom in nine of ten, but about one magnetic run in fifty ended in another state."}, "notes": ["A learned potential took the relaxation's first steps, and DFT finished it. No distortion of lower symmetry was looked for, except any that an order of spins or orbitals brings, so the crystal may be unstable against one.", "The hull is built from a list of measured and predicted phases of these elements, in the same method. Most of those were relaxed by a learned potential and then loosely by DFT, which in a few left the potential's cell as it was.", "The energies of the metals with a U, and of O₂, F₂ and Cl₂, each have a shift that is fitted to measured formation enthalpies.", "In our tests on fluorides of Cr and Co, the method favoured the metal's higher valence by about 0.2 eV per metal atom, which bears on the energy above the hull.", "A label such as Li1 counts that element's sites, in the structure's order.", "The formation energy is relative to bcc Na, bcc Li, V's fitted energy and F₂'s fitted energy.", "Our list of phases has no other structure of this formula, so none was compared.", "In our tests on five chlorides and bromides, the gap in r²SCAN with a U was up to 1.5 eV too narrow. We have tested no fluoride, whose gap may be several eV too narrow.", "r²SCAN+U can choose the wrong magnetic order, or give one to a crystal that really has none."], "caution": "Some of these results are doubtful; see the notes after them.", "structure": {"cell": {"a": 5.168, "c": 14.201}, "sites": [["Na", "3a", 0, 0, 0], ["Li", "3a", 0, 0, 0.2083], ["Li", "3a", 0, 0, 0.7177], ["V", "3a", 0, 0, 0.5094], ["F", "9b", 0.0084, 0.3399, 0.107], ["F", "9b", 0.0579, 0.6975, 0.2627]], "relaxed_in": "r²SCAN+U (U = 1 eV on V)", "before_relaxation": {"source": "a calculated one from the Alexandria database", "space_group": "R3", "cell": {"a": 5.278, "c": 14.518}, "sites": [["Na", "3a", 0, 0, 0], ["Li", "3a", 0, 0, 0.2082], ["Li", "3a", 0, 0, 0.7187], ["V", "3a", 0, 0, 0.5113], ["F", "9b", 0.0123, 0.3407, 0.1077], ["F", "9b", 0.0583, 0.6982, 0.2633]]}}, "values": {"formation_energy_eV_per_atom": -3.163, "energy_above_hull_meV_per_atom": 24, "band_gap_eV": 1.92, "gap_is_direct": false, "least_direct_gap_eV": 1.93, "density_g_per_cm3": 3.06, "volume_Å3_per_atom": 10.95, "magnetic_order": "ferromagnetic", "kind_of_order_is_decided_in_this_method": false, "net_moment_μB_per_formula_unit": 2.0, "dimensions_of_bonding": 3, "is_polar": true, "nearest_neighbours_Å": {"Li–F": 1.9, "V–F": 1.95, "Na–F": 2.2}, "neighbours": {"Na": "6 F (3 at 2.20 and 3 at 2.31 Å) [NaF₆ octahedron, angles 81 to 101°]", "Li1": "6 F (3 at 1.90 and 3 at 2.25 Å) [LiF₆ octahedron, uneven bonds, angles 79 to 105°]", "Li2": "6 F (3 at 1.92 and 3 at 2.29 Å) [LiF₆ octahedron, uneven bonds, angles 69 to 104°]", "V": "6 F at 1.95 Å [VF₆ octahedron, angles 84 to 97°]", "F1": "2 Li at 1.92 and 2.25 Å, 1 V at 1.95 Å and 1 Na at 2.31 Å", "F2": "2 Li at 1.90 and 2.29 Å, 1 V at 1.95 Å and 1 Na at 2.20 Å"}, "shortest_distances_of_other_pairs_Å": {"Na–Li": 2.96, "Li–V": 2.96, "Li–Li": 3.73, "Na–V": 3.73}, "lowest_mixture_of_other_formulas": [{"formula": "Na3Li3V2F12", "space_group": "Ia-3d", "share_of_atoms": 0.667, "formation_energy_eV_per_atom": -3.178, "structure_is_from": "the Materials Project"}, {"formula": "Li3VF6", "space_group": "C2/c", "share_of_atoms": 0.333, "formation_energy_eV_per_atom": -3.204, "structure_is_from": "the Materials Project"}], "energy_above_that_mixture_meV_per_atom": 24}, "notes_on_the_results": {"notes": ["The lowest orders that were compared lie within 1 meV per magnetic atom of each other, so in this method the crystal would order only below about 10 K, if at all, unless other pairs of spins couple more strongly.", "Through its 6 F, Na shares a face with 1 Li, edges with 3 Li, and corners with 3 Li and 6 V. Through its 6 F, Li1 shares a face with 1 Na, edges with 3 V, and corners with 3 Na and 6 Li (Li–F–Li 126 to 136°). Through its 6 F, Li2 shares a face with 1 V, edges with 3 Na, and corners with 6 Li (Li–F–Li 126 to 136°) and 3 V. Through its 6 F, V shares a face with 1 Li, edges with 3 Li, and corners with 6 Na and 3 Li.", "The magnetic order is undecided, since the lowest states are too close to rank with confidence.", "Occupations of the d shells' natural orbitals, out of 1 for each spin, with U = 1 eV on V: V, majority 0.99 × 2, 0.20 × 2, 0.11 and minority 0.18 × 2, 0.09, 0.07 × 2.", "The electrons with a U may settle in several states, and this is the lowest that a search found in this cell.", "The band gap is indirect, from the zone-boundary point k = (0.5, 0, 0.5) to Γ. Both edges of the gap belong to the majority spin. The least direct gap within one spin lies at the zone-boundary point k = (0.5, 0, 0.5). Here k is in the reciprocal axes of the conventional cell."]}, "run_times": {"relaxation_and_ground_state": ["The learned potential PET-OMat, first guess at the structure, which DFT may not use (10 atoms): 10 s on 4 vCPUs (AMD EPYC).", "r²SCAN+U single point, 9 runs: from 6 s (10 atoms, 4×4×4 k-mesh, light settings) to 33 s (10 atoms, 7×7×7 k-mesh, spin-polarised) on 4 vCPUs (Intel Xeon), summing to 2.4 min.", "r²SCAN+U single point, 2 runs (spin-polarised): 6 s (10 atoms, 8×8×8 k-mesh) and 55 s (20 atoms, 256 k-points) on 16 vCPUs.", "r²SCAN+U search for the lowest filling of the orbitals, 2 runs (10 atoms, 25 k-points, spin-polarised, light settings): 6 to 26 s each on 4 vCPUs (Intel Xeon).", "r²SCAN+U relaxation (10 atoms, 98 k-points, spin-polarised, 6 steps): 6 s on 16 vCPUs (AMD EPYC).", "r²SCAN+U single point with band energies, 2 runs (10 atoms, 8×8×8 k-mesh, spin-polarised): 6 s (bands at 41 k-points) and 25 s (bands at 91 k-points) on 16 vCPUs.", "Together these used 38 vCPU-minutes."]}}